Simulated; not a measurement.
{"formula": "NaB15", "space_group": "Imma", "property": "relaxed structure and ground state", "method": {"name": "BLYP", "program": "dft", "in_general": "The crystal is relaxed with density functional theory in a plane-wave PAW code, using BLYP, a GGA functional, with spin. DFT starts from a learned potential's guess (PET-MAD or PET-OMat) where that lies near the starting structure, and from the starting structure too where the guess goes far. A few collinear magnetic orders are tried wherever a moment survives, and the relaxation keeps the starting symmetry unless such an order lowers it. All this is at 0 K, for perfectly ordered crystals, without zero-point energy, spin–orbit coupling, a Hubbard U or long-range dispersion forces."}, "structure": {"cell": {"a": 5.877, "b": 10.321, "c": 8.512}, "sites": [["Na", "4e", 0, 0.25, 0.164], ["B", "4e", 0, 0.25, 0.7591], ["B", "8h", 0, 0.1043, 0.6491], ["B", "8h", 0, 0.1451, 0.8992], ["B", "8h", 0, 0.1646, 0.4507], ["B", "16j", 0.1607, 0.0455, 0.3343], ["B", "16j", 0.247, 0.0817, 0.5347]], "relaxed_in": "BLYP", "starting_structure": "a calculated one from the Materials Project", "before_relaxation": {"space_group": "Imma", "cell": {"a": 5.837, "b": 10.263, "c": 8.427}, "sites": [["Na", "4e", 0, 0.25, 0.1617], ["B", "4e", 0, 0.25, 0.7557], ["B", "8h", 0, 0.1026, 0.6514], ["B", "8h", 0, 0.1452, 0.8965], ["B", "8h", 0, 0.1648, 0.4522], ["B", "16j", 0.1605, 0.0471, 0.3343], ["B", "16j", 0.2473, 0.0815, 0.5357]]}}, "values": {"volume_Å3_per_atom": 8.07, "density_g_per_cm3": 2.38, "formation_energy_eV_per_atom": -0.097, "band_gap_eV": 0.0, "magnetic_order": "none"}, "notes_on_the_results": {"notes": ["Relaxed NaB₁₅: space group Imma, 32 atoms in the primitive cell, 8.07 Å³ per atom, 2.38 g/cm³", "Neighbours: Na has 16 B at 2.50 to 2.90 Å [4 more B at 3.22 Å]. B1 has 4 B (2 at 1.61 and 2 at 1.77 Å). B2 has 6 B at 1.76 to 1.82 Å. B3 has 3 B (1 at 1.61 and 2 at 1.72 Å) and 1 Na at 2.50 Å. B4 has 6 B at 1.76 to 1.84 Å and 1 Na at 2.59 Å. B5 has 6 B at 1.78 to 1.89 Å and 2 Na at 2.73 and 2.90 Å. B6 has 6 B at 1.72 to 1.83 Å and 1 Na at 2.84 Å. The shortest Na–Na distance is 3.28 Å.", "Formation energy: −0.097 eV per atom, from bcc Na (space group Im-3m) and α-rhombohedral B (space group R-3m).", "Magnetism: no moments survive from a start with parallel spins.", "Band gap (BLYP): none, or under 0.05 eV, as the valence and conduction bands touch or nearly do. The density of states at the Fermi level, averaged over about 0.1 eV, is under 0.02 per eV per atom."]}, "run_times": {"this_calculation": ["The learned potential PET-MAD, first guess at the structure, which DFT may not use (32 atoms): 14 s on 4 vCPUs (Intel Xeon).", "BLYP single point, 4 runs (32 atoms): from 10 s (45 k-points, light settings) to 22 s (192 k-points) on 4 vCPUs (Intel Xeon), summing to 62 s.", "BLYP single point (32 atoms, 360 k-points): 8 s on 16 vCPUs (AMD EPYC).", "BLYP relaxation (32 atoms, 75 k-points, 10 steps): 6 s on 16 vCPUs (AMD EPYC).", "BLYP single point with band energies, 4 runs (32 atoms, 192 k-points): from 8 s (bands at 12 k-points) to 2.1 min (bands at 514 k-points) on 16 vCPUs (Intel Xeon), summing to 2.5 min.", "Together these used 49 vCPU-minutes."]}}